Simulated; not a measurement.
{"subject": "a clean grain boundary", "material": "Ru (hcp)", "boundary": "(10-14)[1-210] symmetric tilt boundary", "method": "Plane-wave PAW DFT in our DFT code, at 0 K, without vibrations or spin–orbit coupling. The cell is a periodic bicrystal of 52 atoms, with two equivalent boundaries about 13 Å apart. r²SCAN relaxed its atoms (to 0.01 eV/Å, from a shaken start in place of the program's test for saddles) and its third vector, with the other two held at r²SCAN's bulk lattice. The boundary's energy is the bicrystal's excess over the perfect crystal, on the same k-points in the plane. The work of separation is the energy to part one boundary into two faces in the same repeat, so it has no plastic work and no larger reconstruction. The faces are as the cut leaves them, and may keep part of the boundary. r²SCAN relaxed the faces on a coarser mesh, and their energy is on the bicrystal's. The values in PBEsol and RPBE are single points on r²SCAN's structures, scaled evenly to each method's own bulk volume. The bicrystal's mesh has 128 k-points, a Gaussian smearing of 0.15 eV is extrapolated to none, and the smooth cutoff's middle is 450 eV in r²SCAN, 450 eV in PBEsol and 450 eV in RPBE. The search for lower electronic states was on for these energies.", "search": "Potentials only proposed the structures. 996 trials, many with annealing, varied the grains' slide and the boundary's number of atoms, in repeats of up to 2 coincidence cells. Most ran on the learned potential NEP89, and the learned potential PET-MAD ranked the best. The first two searches, which were independent, ended on the same energy. r²SCAN relaxed 3 candidates, and this is the lowest that ended soundly, or the simplest within 0.003 J/m² plus 0.7% of it. The cut is the weakest that the potential found among 36 flat and wavy ones, with the two weakest compared in r²SCAN.", "lab_check": "This sort missed its lab check, of clean boundaries in metals. The median of three of our higher-energy boundaries stood for a polycrystal. The energies were measured hot, and ours are at 0 K. Works of separation are unchecked.", "our_tests": "These are of samples from all our crystals. Of 62 boundaries searched again, about three times as long and from other seeds, 4 fell by 3 to 5% in energy and no other by over 1%. In 30, grains 1.7 times as thick changed the energy by 1.3% on average (at most 6.5%), and the excess volume by 0.03 Å (10% of its mean). Relaxing 13 again, with no symmetry and the program's own tolerances and test for saddles, left 12 within 0.5%, while one grain of the other transformed. On six, VASP's r²SCAN was within 3% of our DFT code's in the work of separation, and in the energy within 4%, or 0.003 J/m² for a twin of 0.02.", "geometry": {"relation": "The upper grain is the lower one turned by 180° about the boundary's normal.", "disorientation_deg": 49, "lower_grain's_directions": {"x": "[1-210]", "y": "[20-2-1]"}, "r²SCAN_lattice_constants_A": [2.704, 2.704, 4.262], "in_series": ["symmetric tilt about [1-210], at 49° (the tilt angle, which is 0° on (0001))", "twins by 180° about the boundary's normal"]}, "boundary_energy_J_m2": {"r²SCAN": 1.865, "PBEsol": 1.972, "RPBE": 1.696}, "work_of_separation_J_m2": {"r²SCAN": 4.66, "PBEsol": 5.02, "RPBE": 3.86}, "agreement": "The methods agree on the sign of the boundary's energy, and span 15% of r²SCAN's value. The methods agree on the sign of the work of separation, and span 25% of r²SCAN's value.", "r²SCAN_form": {"about": "A bond joins atoms within 3.24 Å. An atom is disturbed if its nearest shells, of twelve or more atoms, lie, as a root mean square, over a tenth of the shortest bond from their places in either grain. A hole's radius is the distance from its middle to the nearest nucleus. Counts are for one boundary.", "excess_volume_A3_per_A2": 0.28, "repeat_in_coincidence_cells": 1, "repeat's_area_A2": 27.8, "the_boundary's_plane_is": "a mirror", "disturbed_atoms_per_nm2": 28.7, "net_bonds_missing_per_nm2": 14.4, "bonds_cut_in_separation_per_nm2": 43.1, "shortest_distances_A": {"bicrystal": {"Ru–Ru": 2.36}, "bulk": {"Ru–Ru": 2.64}}, "roomiest_hole's_radius_A": {"bicrystal": 2.12, "bulk": 1.89}}, "r²SCAN_sites": {"about": "The 6 most disturbed of the boundary's unlike sites, and then the bulk's.", "columns": ["element", "height_over_the_boundary_A", "in_each_repeat", "bonds", "shortest_bond_A", "mean_bond_A", "voronoi_volume_A3", "bader_charge_e"], "rows": [["Ru", 0.0, 1, 12, 2.7, 2.78, 15.4, -0.06], ["Ru", 0.0, 1, 12, 2.66, 2.7, 14.1, -0.02], ["Ru", 1.18, 2, 10, 2.36, 2.61, 13.8, 0.0], ["Ru", 1.27, 2, 11, 2.54, 2.67, 14.1, 0.02], ["Ru", 1.81, 2, 11, 2.61, 2.71, 15.1, -0.01], ["Ru", 3.32, 2, 12, 2.53, 2.65, 13.1, 0.02], ["Ru", "bulk", null, 12, 2.64, 2.67, 13.5, 0.0]]}, "r²SCAN_other_forms": [{"repeat_in_coincidence_cells": 1, "boundary_energy_J_m2": 1.857, "excess_volume_A3_per_A2": 0.19}, {"repeat_in_coincidence_cells": 1, "boundary_energy_J_m2": 1.867, "excess_volume_A3_per_A2": 0.18}], "r²SCAN_structure": {"about": "The relaxed bicrystal, in Cartesian Å. One boundary lies at z = 12.89, and the other at about 0.", "cell": [[2.704, 0.0, 0.0], [0.0, 10.291, 0.0], [0.0, 0.0, 25.778]], "atoms": ["Ru 1.35 3.86 0.00", "Ru 0.00 9.74 0.00", "Ru 0.00 5.91 1.18", "Ru 1.35 1.46 1.27", "Ru 1.35 8.06 1.81", "Ru 0.00 3.58 2.27", "Ru 0.00 10.20 2.82", "Ru 1.35 5.75 3.32", "Ru 1.35 2.03 3.88", "Ru 0.00 7.92 4.10", "Ru 0.00 4.15 4.84", "Ru 1.35 10.03 5.12", "Ru 1.35 6.34 5.80", "Ru 0.00 1.84 6.16", "Ru 0.00 8.45 6.73", "Ru 1.35 3.95 7.09", "Ru 1.35 0.26 7.77", "Ru 0.00 6.14 8.04", "Ru 0.00 2.37 8.79", "Ru 1.35 8.27 9.01", "Ru 1.35 4.54 9.57", "Ru 0.00 0.10 10.07", "Ru 0.00 6.71 10.62", "Ru 1.35 2.24 11.08", "Ru 1.35 8.83 11.62", "Ru 0.00 4.38 11.71", "Ru 1.35 6.44 12.89", "Ru 0.00 0.55 12.89", "Ru 0.00 4.38 14.07", "Ru 1.35 8.83 14.16", "Ru 1.35 2.24 14.70", "Ru 0.00 6.71 15.16", "Ru 0.00 0.10 15.70", "Ru 1.35 4.54 16.20", "Ru 1.35 8.27 16.77", "Ru 0.00 2.37 16.99", "Ru 0.00 6.14 17.73", "Ru 1.35 0.26 18.01", "Ru 1.35 3.95 18.69", "Ru 0.00 8.45 19.05", "Ru 0.00 1.84 19.62", "Ru 1.35 6.34 19.98", "Ru 1.35 10.03 20.66", "Ru 0.00 4.15 20.93", "Ru 0.00 7.92 21.67", "Ru 1.35 2.03 21.89", "Ru 1.35 5.75 22.46", "Ru 0.00 10.20 22.96", "Ru 0.00 3.58 23.51", "Ru 1.35 8.06 23.97", "Ru 1.35 1.46 24.51", "Ru 0.00 5.91 24.60"]}, "run_times": ["search for the boundary's low forms, on the learned potential NEP89 (in LAMMPS) and the learned potential PET-MAD, 2 runs: 300 to 394 s each on 16 vCPUs (AMD EPYC).", "r²SCAN relaxation of the bulk, in our DFT code (2 atoms): 21 s on 16 vCPUs (AMD EPYC).", "r²SCAN relaxation of one form of the boundary, with single points of it and of the perfect crystal, in our DFT code, 3 runs (50 to 56 atoms): 177 to 232 s each on 16 vCPUs (AMD EPYC).", "r²SCAN single points of the bicrystal and the perfect crystal, in our DFT code, 3 runs (26 to 56 atoms): 668 to 1,119 s each on 16 vCPUs (AMD EPYC).", "search for the weakest cut, on the learned potential PET-MAD (52 atoms): 32 s on 16 vCPUs (AMD EPYC).", "r²SCAN relaxation and single point of the cleaved cell, in our DFT code, 2 runs (52 atoms): 627 to 1,119 s each on 16 vCPUs (AMD EPYC).", "PBEsol relaxation of the bulk, in our DFT code (2 atoms): 17 s on 16 vCPUs (AMD EPYC).", "PBEsol single points of the bicrystal and the perfect crystal, in our DFT code (26 atoms): 280 s on 16 vCPUs (AMD EPYC).", "PBEsol single point of the cleaved cell, in our DFT code (52 atoms): 269 s on 16 vCPUs (AMD EPYC).", "RPBE relaxation of the bulk, in our DFT code (2 atoms): 17 s on 16 vCPUs (AMD EPYC).", "RPBE single points of the bicrystal and the perfect crystal, in our DFT code (26 atoms): 355 s on 16 vCPUs (AMD EPYC).", "RPBE single point of the cleaved cell, in our DFT code (52 atoms): 222 s on 16 vCPUs (AMD EPYC)."]}